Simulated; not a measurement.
{"formula": "InHfSbO6", "space_group": "P-31c", "property": "lattice thermal conductivity", "of": {"temperature_K": 300}, "method": {"name": "the phonons' Boltzmann equation with three-phonon, four-phonon and isotope scattering, and wave-like tunnelling between branches, on forces from r²SCAN", "program": "The DFT code, phono3py 4.13 and FourPhonon 1.3, with our own scripts for the force constants", "known_error": "In our test of r²SCAN near 300 K on 44 crystals that are bonded in three dimensions, it lay typically 13% above single crystals' measured values and 50% above polycrystals', and one in ten was off by a factor of 2."}, "notes": ["The crystal is taken as perfectly ordered, and any mixing of its elements on one kind of site, as in a solid solution, would usually lower the conductivity, and greatly if their masses differ widely.", "The conductivity is a mean over directions, for the perfect lattice as it is at 0 K, whether or not that survives to this temperature.", "The force constants were fitted to the forces in 78 randomly displaced supercells, with Born charges found by perturbation theory with r²SCAN.", "The strongest bonds set the cubic forces' share, which says little of a loosely held atom.", "The carriers' medians are weighted by the heat that each mode carries, and that of the free path needn't be the product of the other two. These medians follow whichever modes still carry the heat, so more scattering can raise them.", "Branches are counted from the lowest at each wavevector.", "The phonons' mesh has 405 wavevectors, and a listed mode's share of the heat is that of all its equivalent wavevectors together. The modes nearest Γ also stand for the longer waves that the mesh misses, so their shares, and those of the lowest frequencies, depend on the mesh.", "Tunnelling between branches is in the conductivity, and is left out of the shares of the heat and of the medians.", "Wavevectors q are in the reciprocal axes of the conventional cell.", "The values leave out spin–orbit coupling.", "The remaining notes are on the crystal's structure and ground state.", "The gap in r²SCAN is typically 20 to 30% too narrow, by our tests."], "values": {"conductivity_W_per_m_K": 9.5, "conductivity_by_axis_W_per_m_K": {"a": 10, "b": 10, "c": 8.2}, "isotopically_pure_conductivity_W_per_m_K": 9.6, "conductivity_in_100_nm_grains_W_per_m_K": 5.3, "conductivity_by_axis_within_one_100_nm_grain_W_per_m_K": {"a": 5.5, "b": 5.5, "c": 4.9}, "frequency_below_which_heat_is_carried_in_100_nm_grains_cm-1": {"50%": 84, "90%": 282}, "percent_of_heat_by_the_lowest_three_branches_in_100_nm_grains": 47, "lattice_thermal_diffusivity_mm2_per_s": 3.8, "isochoric_heat_capacity_MJ_per_m3_K": 2.53, "heat_carriers": {"median_free_path_nm": 83, "median_speed_km_per_s": 2.8, "median_lifetime_ps": 20, "percent_of_heat_capacity_that_carries_half_the_heat": 0.61}, "frequency_below_which_heat_is_carried_cm-1": {"50%": 56, "90%": 182}, "percent_of_heat_by_frequency_cm-1": {"0 to 50": 36, "50 to 100": 38, "100 to 150": 12, "150 to 200": 5, "200 to 250": 2, "250 to 300": 2, "over 300": 5}, "percent_of_heat_by_branch": {"1": 21, "2": 23, "3": 22, "4": 3, "5": 5, "6": 4, "7 to 54": 22}, "modes_that_carry_the_most_heat": [{"branch": 3, "at": "q = (1/9, 0, 0)", "equivalent_wavevectors": 6, "frequency_cm-1": 52, "speed_km_per_s": 6.3, "lifetime_ps": 42, "percent_of_heat": 9.1}, {"branch": 1, "at": "q = (1/9, 0, 1/5)", "equivalent_wavevectors": 12, "frequency_cm-1": 31, "speed_km_per_s": 2.7, "lifetime_ps": 120, "percent_of_heat": 8.1}, {"branch": 2, "at": "q = (1/9, 0, 0)", "equivalent_wavevectors": 6, "frequency_cm-1": 27, "speed_km_per_s": 3.2, "lifetime_ps": 130, "percent_of_heat": 7.7}, {"branch": 3, "at": "q = (1/9, 0, 1/5)", "equivalent_wavevectors": 12, "frequency_cm-1": 63, "speed_km_per_s": 5.6, "lifetime_ps": 17, "percent_of_heat": 4.9}, {"branch": 3, "at": "q = (0, 0, 1/5)", "equivalent_wavevectors": 2, "frequency_cm-1": 36, "speed_km_per_s": 4.8, "lifetime_ps": 100, "percent_of_heat": 4.3}, {"branch": 2, "at": "q = (1/9, 0, 1/5)", "equivalent_wavevectors": 12, "frequency_cm-1": 35, "speed_km_per_s": 3.1, "lifetime_ps": 38, "percent_of_heat": 3.4}, {"branch": 1, "at": "q = (1/9, 0, 2/5)", "equivalent_wavevectors": 12, "frequency_cm-1": 47, "speed_km_per_s": 2.5, "lifetime_ps": 47, "percent_of_heat": 2.2}, {"branch": 1, "at": "q = (1/9, 0, 0)", "equivalent_wavevectors": 6, "frequency_cm-1": 26, "speed_km_per_s": 3.2, "lifetime_ps": 36, "percent_of_heat": 2.0}], "heat_capacity_weighted_anharmonic_linewidth_percent_of_frequency": 1.2, "cubic_forces_at_classical_thermal_displacements_percent_of_harmonic": 14, "four_phonon_percent_of_heat_carrying_phonons_scattering": 3, "tunnelling_percent_of_conductivity": 4}, "structure": {"cell": {"a": 5.314, "c": 9.111}, "sites": [["In", "2b", 0, 0, 0], ["Hf", "2c", "1/3", "2/3", 0.25], ["Sb", "2d", "2/3", "1/3", 0.25], ["O", "12i", 0.0134, 0.3552, 0.6325]], "relaxed_in": "r²SCAN", "starting_structure": "a calculated one from the Alexandria database"}, "ground_state": {"method": "r²SCAN", "program": "dft", "energy_above_hull_meV_per_atom": 107, "magnetic_order": "none"}, "notes_on_the_results": {"notes": ["The conductivity would be 4% higher without four-phonon scattering, and unchanged in the relaxation-time approximation.", "Our own correction for the longest sound waves, which phono3py's mesh samples poorly, gives 16% of the conductivity.", "The grains' walls are taken to scatter every phonon. The conductivity in grains includes 0.36 W/(m K) of tunnelling, which was calculated again with the walls' scattering added to the modes' widths. The values by axis within one grain include tunnelling.", "Tunnelling isn't calculated again for the mean values without four-phonon scattering and with one isotope of each element, but is held at 0.35 W/(m K).", "By the fitted force constants, the lowest optical mode at Γ is 75 cm⁻¹, moving the atoms mostly along c, with 82% of its kinetic energy on Hf and 15% on Sb; and the lowest mode of the waves that double the cell, at M, is 55 cm⁻¹, with 68% of its kinetic energy on Hf and 25% on In. A mode can be low because its atoms are heavy, so these shares needn't show which atom is held most loosely.", "A separate calculation of its harmonic spectrum, by frozen waves, found no imaginary mode at its own wavevectors."]}, "run_times": {"this_property": ["Drawing of randomly displaced supercells: 3 s on 4 vCPUs (AMD EPYC).", "r²SCAN single point, 76 runs: from 8 s (54 atoms, 2×2×2 k-mesh) to 44 s (90 atoms, 6 k-points) on 16 vCPUs, summing to 25 min.", "r²SCAN single point, 6 runs (54 atoms, 6 k-points): 28 to 34 s each on 4 vCPUs (Intel Xeon), summing to 3.1 min.", "r²SCAN DFPT permittivity and Born charges with their ground state (18 atoms, 75 k-points, further k-points of its own for the field's response): 21 s on 16 vCPUs (Intel Xeon).", "phono3py and FourPhonon, phonon Boltzmann transport with three-phonon scattering and randomly sampled four-phonon processes, after a fit of force constants to given forces (18 atoms, 405 three-phonon q-points): 4.3 min on 16 vCPUs (Intel Xeon).", "Together these used 8.2 vCPU-hours."]}}